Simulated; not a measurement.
{"formula": "Ba5CrN5", "space_group": "C2/m", "property": "electric field gradients and quadrupole couplings", "method": {"name": "r²SCAN+rVV10", "program": "dft", "known_error": "In our tests on 74 crystals, 83 quadrupole couplings of various elements lay typically 10% from the measured ones, and within 25% four times in five, though small ones can be far off."}, "notes": ["The gradients are for atoms at rest. Vzz is the tensor's principal value of largest size. A coupling is the size of eQVzz/h, for the isotope's tabulated quadrupole moment Q (Stone, IAEA, INDC(NDS)-0833, 2021). A site's number counts its element's sites in the structure's order."], "caution": "The crystal's structure or ground state is in some doubt; see the notes after the results.", "values": {"sites": {"Ba1": {"Vzz_1e21_V_per_m2": -14.4, "asymmetry": 0.04, "isotope": "137Ba", "quadrupole_coupling_size_MHz": 82.0, "highest_NQR_line_MHz": 41.0}, "Ba2": {"Vzz_1e21_V_per_m2": 9.92, "asymmetry": 0.05, "isotope": "137Ba", "quadrupole_coupling_size_MHz": 56.6, "highest_NQR_line_MHz": 28.3}, "Ba3": {"Vzz_1e21_V_per_m2": -16.3, "asymmetry": 0.43, "isotope": "137Ba", "quadrupole_coupling_size_MHz": 93.2, "highest_NQR_line_MHz": 48.0}, "Ba4": {"Vzz_1e21_V_per_m2": -8.84, "asymmetry": 0.79, "isotope": "137Ba", "quadrupole_coupling_size_MHz": 50.4, "highest_NQR_line_MHz": 27.7}, "Cr": {"Vzz_1e21_V_per_m2": 0.48, "asymmetry": 0.57, "isotope": "53Cr", "quadrupole_coupling_size_MHz": 1.73, "highest_NQR_line_MHz": 0.91}, "N1": {"Vzz_1e21_V_per_m2": -1.58, "asymmetry": 0.75, "Vzz_axis": "towards a neighbouring Ba", "isotope": "14N", "quadrupole_coupling_size_MHz": 0.779, "highest_NQR_line_MHz": 0.731}, "N2": {"Vzz_1e21_V_per_m2": -1.32, "asymmetry": 0.47, "Vzz_axis": "towards a neighbouring Cr", "isotope": "14N", "quadrupole_coupling_size_MHz": 0.652, "highest_NQR_line_MHz": 0.566}, "N3": {"Vzz_1e21_V_per_m2": -0.74, "asymmetry": 0.23, "Vzz_axis": "at 15° to its shortest bond (to Cr)", "isotope": "14N", "quadrupole_coupling_size_MHz": 0.366, "highest_NQR_line_MHz": 0.296}}}, "structure": {"cell": {"a": 10.525, "b": 11.675, "c": 9.371, "beta": 111.11}, "sites": [["Ba", "4i", 0.0758, 0, 0.2017], ["Ba", "4i", 0.3364, 0, 0.0064], ["Ba", "4i", 0.3873, 0, 0.6157], ["Ba", "8j", 0.1704, 0.2648, 0.7563], ["Cr", "4g", 0, 0.2425, 0], ["N", "4i", 0.3496, 0, 0.311], ["N", "8j", 0.0588, 0.3282, 0.1621], ["N", "8j", 0.1299, 0.1535, 0.9922]], "relaxed_in": "r²SCAN+rVV10", "starting_structure": "a calculated one from the Materials Project"}, "ground_state": {"method": "r²SCAN+rVV10", "program": "dft", "energy_above_hull_meV_per_atom": 0, "magnetic_order": "none"}, "notes_on_the_results": {"notes": ["By Löwdin's projections, N1's p orbital along the axis of Vzz holds 1.40 electrons, and the two across it 1.36 each on average; N2's p orbital along the axis of Vzz holds 1.34 electrons, and the two across it 1.36 each on average; N3's p orbital along the axis of Vzz holds 1.34 electrons, and the two across it 1.36 each on average. These counts move charge from anions to cations, so they compare only between sites with like neighbours, and to about 0.03 electron. So small an imbalance says little about the gradient.", "The remaining notes are on the crystal's structure and ground state.", "In r²SCAN+rVV10, a gap as narrow as this crystal's is often half the real one, or less."]}, "run_times": {"this_property": ["r²SCAN+rVV10 single point with electric field gradients (22 atoms, 96 k-points): 35 s on 16 vCPUs (Intel Xeon).", "r²SCAN+rVV10 single point (22 atoms, 96 k-points): 34 s on 16 vCPUs (Intel Xeon).", "Together these used 18 vCPU-minutes."]}}